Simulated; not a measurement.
{"formula": "BaZr(BO3)2", "space_group": "R-3c", "property": "surface energy and band edges", "of": {"face": "(0 0 0 1)", "termination": "half a plane of Ba, with BO3 at 1.60 Å beneath it as cut"}, "method": {"name": "r²SCAN on a slab, with HSE06 for the band edges that are marked so", "program": "dft", "known_error": "In our tests on ten faces, ionisation energies were on average 0.4 eV off in HSE06 and 0.8 in r²SCAN, and up to 1.1 and 1.7 too low (MgO), and seven faces' affinities 0.3 and 0.4 eV off on average, and up to 0.9 and 1.2; the surface energy is untested."}, "notes": ["The cut leaves half of one plane on each side, and a face that ends in a whole plane can have very different values.", "The cut breaks 25.9 Ba–O (2.79 to 3.30 Å) bonds per nm², for the two new faces together.", "The slab is bare and stoichiometric. A learned potential (PET-OMat) chose its cut and starting positions, from which r²SCAN relaxed it, with its middle held. A reconstruction may have been missed.", "The remaining notes are on the crystal's structure and ground state.", "The gap in r²SCAN is typically 20 to 30% too narrow, by our tests."], "values": {"surface_energy_J_per_m2": 0.68, "ionisation_energy_eV": 4.4, "electron_affinity_eV": -0.46, "ionisation_energy_hse06_eV": 5.2, "electron_affinity_hse06_eV": -0.84, "tensile_surface_stress_averaged_over_directions_N_per_m": -2.0, "outer_atoms_move_out_from_slab_middle_A": {"Ba": -0.68}}, "structure": {"cell": {"a": 5.173, "c": 34.048}, "sites": [["Ba", "6a", 0, 0, 0.25], ["Zr", "6b", 0, 0, 0], ["B", "12c", 0, 0, 0.1309], ["O", "36f", 0.0347, 0.459, 0.2968]], "relaxed_in": "r²SCAN", "starting_structure": "a measured one from the Crystallography Open Database", "slab": {"atoms": 80, "thickness_A": 22.7, "surface_cell": {"a": 5.17, "b": 8.96, "gamma": 90.0}}}, "ground_state": {"method": "r²SCAN", "program": "dft", "energy_above_hull_meV_per_atom": 0, "magnetic_order": "none"}, "notes_on_the_results": {"notes": ["The slab's lowest empty level lies 0.8 eV below the crystal's conduction band. It isn't counted as a state of the face, since it is bound by under 0.7 eV, if at all, and so probably spreads into the vacuum."]}, "run_times": {"this_property": ["The learned potential PET-OMat, first guess at the structure, which DFT may not use (20 atoms): 9 s on 4 vCPUs (Intel Xeon).", "The learned potential PET-OMat, screening and relaxations of candidate slabs, 3 runs (at most 128 atoms): from 95 s (1 face) to 27 min (13 faces) on 16 vCPUs (AMD EPYC), summing to 33 min.", "r²SCAN relaxation in a fixed cell, 2 runs (8 k-points, cell with vacuum): 82 s (40 atoms, 6 steps) and 2.7 min (60 atoms, 7 steps) on 4 vCPUs (Intel Xeon 6975P-C).", "r²SCAN relaxation in a fixed cell, 2 runs (8 k-points, cell with vacuum): 7 s (100 atoms, 8 steps) and 8 s (80 atoms, 12 steps) on one H100 GPU.", "r²SCAN relaxation in a fixed cell, 2 runs (8 k-points, cell with vacuum): 87 s (60 atoms, 9 steps) and 2.7 min (100 atoms, 11 steps) on 16 vCPUs (Intel Xeon).", "r²SCAN single point, 9 runs: from 14 s (20 atoms, 56 k-points) to 3.1 min (100 atoms, 8 k-points, cell with vacuum) on 4 vCPUs, summing to 10 min.", "r²SCAN single point, 3 runs (cell with vacuum): from 16 s (60 atoms, 6 k-points) to 84 s (100 atoms, 8 k-points) on 16 vCPUs, summing to 2.1 min.", "r²SCAN single point with band energies, 3 runs (cell with vacuum): from 1.9 min (100 atoms, 8 k-points, bands at 22 k-points) to 2.1 min (100 atoms, 8 k-points, bands at 18 k-points) on 16 vCPUs (Intel Xeon), summing to 5.9 min.", "r²SCAN single point with band energies, 2 runs (20 atoms, bands at 1 k-point): 7 s (32 k-points) and 8 s (25 k-points) on 4 vCPUs (Intel Xeon).", "HSE06 single point with band energies (20 atoms, 25 k-points, bands at 1 k-point): 22 s on 16 vCPUs (Intel Xeon).", "HSE06 single point, 3 runs (cell with vacuum): from 78 s (60 atoms, 3 k-points) to 5.5 min (60 atoms, 6 k-points) on 16 vCPUs (Intel Xeon), summing to 8.2 min.", "Together these used 15 vCPU-hours and 14 s of an H100.", "These runs were for 3 cuts of its faces together."]}}